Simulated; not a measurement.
{"formula": "Y2MgSn9", "space_group": "P4/mmm", "property": "Bader charges", "method": {"name": "r²SCAN, with Bader's analysis of the density", "program": "our DFT code", "known_error": "In our tests on over 100 crystals, our DFT code's and VASP's mean charges of an element differed by 0.01 e in the median, and by about 0.3 e at most, in perchlorates, where our DFT code's match a calculation with all the electrons."}, "notes": ["Sites are numbered by element in the order of the structure's list, and are given only where an element's atoms differ by 0.05 e or more.", "A Bader charge is not an oxidation state: in a salt it's usually smaller, and in an alloy it also counts how the atoms share the space.", "Our own script averages the atoms' charges, and gives any maximum of the density on a bond between two like atoms of a non-metal or metalloid to those atoms.", "Electrons between the atoms, as in an electride, count as an atom's unless the density has a maximum there.", "The values leave out spin–orbit coupling.", "The remaining notes are on the crystal's structure and ground state.", "r²SCAN puts grey tin, the reference for Sn, about 0.1 eV per atom too far below white tin, the metal (against the real difference in Mehl et al., arXiv:2010.07168). So a metal's formation energy can be about 0.1 eV too high for each Sn atom, as our fit to measured intermetallics also finds, with a wide scatter. That changes its energy above the hull only where elemental Sn is a competing phase."], "structure": {"cell": {"a": 4.625, "c": 14.463}, "sites": [["Y", "2g", 0, 0, 0.3405], ["Mg", "1a", 0, 0, 0], ["Sn", "1c", 0.5, 0.5, 0], ["Sn", "2e", 0, 0.5, 0.5], ["Sn", "2h", 0.5, 0.5, 0.3304], ["Sn", "4i", 0, 0.5, 0.1637]], "relaxed_in": "r²SCAN", "starting_structure": "a calculated one from the Alexandria database"}, "values": {"mean_charges_e": {"Y": 1.55, "Mg": 1.45, "Sn": -0.51}, "charges_of_unlike_sites_e": {"Sn1": -0.48, "Sn2": -0.55, "Sn3": -0.59, "Sn4": -0.45}, "mean_basin_volumes_Å3": {"Y": 17.2, "Mg": 8.6, "Sn": 29.6}}, "ground_state": {"method": "r²SCAN", "program": "our DFT code", "energy_above_hull_meV_per_atom": 116, "magnetic_order": "none"}, "run_times": {"this_property": ["Our DFT code, r²SCAN single point with Bader charges (12 atoms, 288 k-points): 49 s on 4 vCPUs (Intel Xeon)."]}}